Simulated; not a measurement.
{"formula": "Ag2FeSbO6", "space_group": "P2_1/c", "property": "band gap and magnetic moments under pressure", "method": {"name": "r²SCAN+U (U = 2.5 eV on Fe), from cells of slightly less and more volume with the shape and atoms relaxed, at 0 K", "program": "dft", "known_error": "In our tests of r²SCAN on nine mostly stiff crystals without moments, the gap's dE/d ln V was on average 1.0 eV from the measured one and its dE/dP 7 meV per GPa, though a soft crystal's error per GPa can be many times that, and those tests say nothing of a magnet's slopes."}, "notes": ["The slopes leave out spin–orbit coupling, which can change them.", "The remaining notes are on the crystal's structure and ground state.", "r²SCAN+U can choose the wrong magnetic order, or give one to a crystal that really has none."], "caution": "Some of these results are doubtful; see the notes after them.", "values": {"gap_slope_with_pressure_meV_per_GPa": -2.7, "gap_slope_with_log_volume_eV": 0.44, "least_direct_gap_slope_with_log_volume_eV": 0.25, "log_moment_slope_with_log_volume": 0.1, "hydrostatic_bulk_modulus_GPa": 161}, "structure": {"cell": {"a": 5.356, "b": 5.482, "c": 9.44, "beta": 123.49}, "sites": [["Ag", "4e", 0.231, 0.0642, 0.7209], ["Fe", "2a", 0, 0, 0], ["Sb", "2d", 0.5, 0, 0.5], ["O", "4e", 0.1407, 0.047, 0.2561], ["O", "4e", 0.2714, 0.7136, 0.0595], ["O", "4e", 0.3576, 0.219, 0.067]], "relaxed_in": "r²SCAN+U (U = 2.5 eV on Fe)", "starting_structure": "a calculated one from the Open Quantum Materials Database"}, "ground_state": {"method": "r²SCAN+U", "program": "dft", "energy_above_hull_meV_per_atom": 135, "band_gap_eV": 0.45, "band_gap_with_spin_orbit_eV": 0.44, "magnetic_order": "antiferromagnetic"}, "notes_on_the_results": {"notes": ["With 2% less and more volume (steps of 0.02 in ln V), and the shape and atoms relaxed, in the same magnetic order, the pressure changes by +3.39 and −3.04 GPa, which is a bulk modulus of 161 GPa. Each 1% of volume changes a by 0.28%, b by 0.29% and c by 0.35%, and the angles too.", "The r²SCAN+U gap changes by −9 meV when squeezed and by +8 meV when stretched, so dE/d ln V is 0.44 eV and dE/dP is −2.7 meV per GPa.", "The least direct gap changes by −5 meV when squeezed and by +5 meV when stretched, so its dE/d ln V is 0.25 eV and its dE/dP is −1.6 meV per GPa.", "The integral of the spin density's size, which is 0.69 μB per atom, changes by −0.20% when squeezed and by +0.18% when stretched, so d ln m/d ln V is 0.10.", "A slope of under 1 eV in the volume is within the method's error, so even its sign is unsure.", "The remaining notes are on the crystal's structure and ground state.", "The crystal has moments on Ag, which has no U, and in our tests on such compounds the gap in r²SCAN+U was typically a third of HSE06's."]}, "run_times": {"this_property": ["r²SCAN+U relaxation in a fixed cell, 7 runs (40 atoms, 96 k-points, spin-polarised): from 52 s (1 step) to 3.7 min (5 steps) on 16 vCPUs, summing to 15 min.", "r²SCAN+U single point with band energies, 3 runs (40 atoms, 96 k-points, bands at 37 k-points, spin-polarised): 58 to 95 s each on 16 vCPUs (Intel Xeon), summing to 3.9 min.", "Together these used 4.9 vCPU-hours."]}}